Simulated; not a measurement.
{"formula": "BaClF", "space_group": "P4/nmm", "property": "surface energy and band edges", "of": {"face": "(0 0 1)", "termination": "Cl, with Ba at 1.06 Å beneath it as cut"}, "method": {"name": "r²SCAN on a slab, with HSE06 for the band edges that are marked so", "program": "dft", "known_error": "In our tests on ten faces, ionisation energies were on average 0.4 eV off in HSE06 and 0.8 in r²SCAN, and up to 1.1 and 1.7 too low (MgO), and seven faces' affinities 0.3 and 0.4 eV off on average, and up to 0.9 and 1.2; the surface energy is untested."}, "notes": ["The cut breaks 10.3 Ba–Cl (3.23 Å) bonds per nm², for the two new faces together.", "The slab is bare and stoichiometric. A learned potential (PET-OMat) chose its cut and starting positions, from which r²SCAN relaxed it, with its middle held. A reconstruction may have been missed.", "The remaining notes are on the crystal's structure and ground state.", "The gap of a halide in r²SCAN is typically 25 to 35% too narrow, by our tests."], "structure": {"origin_choice": 2, "cell": {"a": 4.405, "c": 7.24}, "sites": [["Ba", "2c", 0.25, 0.25, 0.2039], ["Cl", "2c", 0.25, 0.25, 0.6495], ["F", "2a", 0.75, 0.25, 0]], "relaxed_in": "r²SCAN", "starting_structure": "a measured one from the Crystallography Open Database", "slab": {"atoms": 18, "thickness_A": 21.7, "surface_cell": {"a": 4.41, "b": 4.41, "gamma": 90.0}}}, "values": {"surface_energy_J_per_m2": 0.24, "ionisation_energy_eV": 7.74, "electron_affinity_eV": 1.78, "ionisation_energy_hse06_eV": 8.35, "electron_affinity_hse06_eV": 1.52, "gap_at_face_eV": 5.95, "tensile_surface_stress_averaged_over_directions_N_per_m": 0.7, "outer_atoms_move_out_from_slab_middle_A": {"Cl": 0.01}}, "ground_state": {"method": "r²SCAN", "program": "dft", "energy_above_hull_meV_per_atom": 0, "magnetic_order": "none"}, "run_times": {"this_property": ["The learned potential PET-OMat, first guess at the structure, which DFT may not use (6 atoms): 14 s on 4 vCPUs (Intel Xeon).", "The learned potential PET-OMat, screening and relaxations of candidate slabs, 3 runs (at most 128 atoms): from 29 s (1 face) to 95 s (12 faces) on 16 vCPUs (AMD EPYC), summing to 3.0 min.", "r²SCAN relaxation in a fixed cell (12 atoms, 16 k-points, cell with vacuum, 4 steps): 8 s on 4 vCPUs (AMD EPYC 9R45).", "r²SCAN single point, 2 runs: 4 s (6 atoms, 100 k-points) and 6 s (12 atoms, 25 k-points, cell with vacuum) on 4 vCPUs (Intel Xeon 6975P-C).", "r²SCAN relaxation in a fixed cell (18 atoms, 16 k-points, cell with vacuum, 2 steps): 13 s on 4 vCPUs (AMD EPYC).", "r²SCAN relaxation in a fixed cell, 6 runs (cell with vacuum): from 12 s (24 atoms, 8 k-points, 4 steps) to 66 s (72 atoms, 8 k-points, 5 steps) on 16 vCPUs (AMD EPYC), summing to 2.8 min.", "r²SCAN single point, 10 runs: from 6 s (12 atoms, 9 k-points, cell with vacuum) to 35 s (48 atoms, 3 k-points, cell with vacuum) on 4 vCPUs (AMD EPYC), summing to 2.7 min.", "r²SCAN single point, 4 runs (cell with vacuum): from 13 s (36 atoms, 15 k-points) to 46 s (72 atoms, 10 k-points) on 16 vCPUs (AMD EPYC), summing to 1.8 min.", "r²SCAN single point with band energies, 4 runs (cell with vacuum): from 10 s (18 atoms, 25 k-points, bands at 23 k-points) to 2.4 min (72 atoms, 10 k-points, bands at 21 k-points) on 16 vCPUs (AMD EPYC), summing to 3.9 min.", "r²SCAN single point with band energies (6 atoms, 75 k-points, bands at 1 k-point): 5 s on 4 vCPUs (AMD EPYC).", "HSE06 single point, 5 runs: from 6 s (6 atoms, 75 k-points) to 71 s (48 atoms, 3 k-points, cell with vacuum) on 16 vCPUs (AMD EPYC), summing to 2.3 min.", "Together these used 3.9 vCPU-hours.", "These runs were for 4 cuts of its faces together."]}}